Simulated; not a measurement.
{"fragment": "WO2Cl2", "formula": "WO2Cl2", "covered_by": "Si*, 18 in the cell, or 14.5 a nm²", "face": "tetragonal WSi₂(112)", "about": "Part of a network of reactions for the thermal atomic layer deposition of WSi2 on itself. The slab was cut from the crystal at rev-vdW-DF2's lattice (a = 3.226, c = 7.858 Å), and is 8.4 Å thick, with its lowest 57% of atoms held and Si outermost. In rev-vdW-DF2 it had the lowest surface energy of 19 endings of 9 low-index faces that aren't polar, each in its smallest cell, at chemical potentials midway between those of the film's equilibria with its two neighbouring solids. In rev-vdW-DF2's tests of this slab with Cl, CO and an adatom, a finer k-mesh than the energies' moved an energy of adsorption by up to 0.005 eV (0.3%), a wider cell (where the site was the same) by 0.04 eV (2.4%), and more held layers by 0.09 eV (5.5%), where the percentages are of those energies' mean size. Its outer atoms shift off their symmetric places, in patterns that lie within 0.02 eV a cell of one another. The film is taken to be this form of the crystal, though it may grow in another, or be amorphous.", "method": "Plane-wave PAW DFT in our DFT code. rev-vdW-DF2 made the structures and vibrations, from starts that learned potentials proposed, and r²SCAN+rVV10, optB88-vdW and RPBE are single points on those structures. optB88-vdW is close kin to rev-vdW-DF2, so their agreement shows little. RPBE has no dispersion, so it binds large fragments too weakly, to the slab and to each other. A star marks what is adsorbed. Energies are electronic, with no zero-point energy unless they say so. PET-MAD ran with D3 dispersion. The slab is W24Si60, with its lowest 48 atoms held, in a cell of 1.24 nm² by 27.5 Å, with a dipole correction. Its k-mesh is 2×2 shifted for structures and 3×3 for energies, which are extrapolated from a Gaussian smearing of 0.2 eV. Each energy had a search for lower electronic states. rev-vdW-DF2's also tested for a magnet, and the other methods have spin only where it found one. In a bond or a structure the slab's atoms are marked (s) and the layer's (l), and z is from the slab's highest atom under the layer alone. Atoms count as bonded within 1.22 times the sum of their covalent radii plus 0.1 Å, and hollows of different stacking aren't told apart. Wavenumbers are with the slab held still, so by the reduced mass the stretch of a bond to one of its atoms is too low, by up to about half where that atom is much the lighter. The layer is held still too, so the stretch of a heavy atom's bond to one of its light atoms can be several times too low. The layer serves as the surface. Its atoms stay near their places in the lowest arrangement found in which all touch the slab, and none of the slab's moves by over about 1.8 Å. Each energy is taken against that layer alone. Whatever the equation names is added to the whole layer. Whether such a layer would form, or last at a process's temperature, isn't tested here.", "the_layer_alone_in_rev-vdW-DF2": {"copies_by_their_bonds": {"Si to 1 Si": 7, "Si to 2 Si and 1 W": 6, "Si to 2 Si": 2, "Si to 1 Si and 1 W": 1, "Si to 3 Si and 1 W": 1, "Si to 3 Si": 1}, "contacts_of_bonding_length_between_copies": {"Si–Si": 27}, "it_rebuilds_the_face": "It moves atoms of the slab by up to about 1.4 Å."}, "known_errors": ["Against 9 binding energies of H, O and small molecules on Ru, Rh and Ir, derived from measurements, the mean absolute error was 0.33 eV (29% of the mean size) in rev-vdW-DF2, 0.49 (43%) in r²SCAN+rVV10, 0.33 (29%) in optB88-vdW and 0.29 (25%) in RPBE. In rev-vdW-DF2, all of them were too strong. RPBE's error is mostly that of NH₃ and two alkanes, which it binds too weakly or not at all. In rev-vdW-DF2, 7 differences between them of over 0.2 eV (0.61 on average) were 25% off, and 100% had the right sign. So rev-vdW-DF2 missed our pass mark (0.2 eV and 25%, with differences under 50% off and 85% right in sign). Trends between faces are barely tested. No measured case had a halogen, a precursor or a large ligand, or was on Mo or a compound.", "In all 26 whole reactions that were checked against tabulated enthalpies (of metal halides, carbonyls and RuO₄), all four methods put the way from the gaseous precursor to the film too far uphill, by a mean 1.6 to 1.9 eV a molecule (47% to 57% of the mean size). Their spread doesn't show this error, and how it's shared among the steps is unknown.", "That check is of clean faces. Among spectators only two values were checked, water's binding among O on Ru and CO's barrier to burning among O on Rh (with 0.44 of a layer, against the measured 0.5), and the mean absolute error was 0.18 eV (20% of the mean size) in rev-vdW-DF2, 0.33 (37%) in r²SCAN+rVV10, 0.18 (21%) in optB88-vdW and 0.27 (30%) in RPBE. These are too few for a pass.", "A lower arrangement may exist. A fragment that is no step's reactant has seldom had such a start.", "Of 161 random states and tops on covered faces, a search twice as long from another seed found one lower by over 0.1 eV for 29 (18%), by 1.12 eV at most, and only a higher one for 25. It found one for 1 of the 2 that had none.", "In 14 random cases with no spin in the narrower cells, VASP's r²SCAN+rVV10 gave the saddles' heights over their two ends within 0.008 eV of this program's on average (1.0% of their mean size), and 0.04 eV at worst."], "search": "The learned potential PET-MAD relaxed 112 starts, and then 96 changes to the lowest. The starts brought the free molecule down onto the layer, and as that could bond its centre to the surface, 72 more were docked. Another learned potential relaxed the lowest again, with more starts. DFT relaxed 5 of the proposed structures.", "reaction": "WO2Cl2(g) → WO2Cl2*", "its_energy_eV": {"covered": {"rev-vdW-DF2": -2.22, "r²SCAN+rVV10": -2.48, "optB88-vdW": -2.58, "RPBE": -1.1, "range": "1.48 eV, 71% of their mean size (0.36 eV without RPBE)", "signs": "agree"}, "clean": {"rev-vdW-DF2": -2.94, "r²SCAN+rVV10": -3.32, "optB88-vdW": -2.98, "RPBE": -1.45}}, "rise_from_the_clean_face_eV": {"rev-vdW-DF2": 0.72, "r²SCAN+rVV10": 0.84, "optB88-vdW": 0.39, "RPBE": 0.35, "range": "0.49 eV, 85% of their mean size (0.45 eV without RPBE)", "signs": "agree"}, "in_rev-vdW-DF2": {"bonded": "W to 1 Si; O to 1 Si", "bonded_on_the_clean_face": "W to 3 Si and 1 W; O to 1 Si (×2)", "bonds_to_the_slab_Å": {"W1–Si(l)": [2.62], "O5–Si(l)": [1.7]}, "own_bonds_Å": {"W1–Cl2": 2.3, "W1–Cl3": 2.35, "W1–O4": 1.7, "W1–O5": 1.87}, "bader_charge_e": -0.88, "bader_charges_e": {"W1": 2.21, "Cl2": -0.48, "Cl3": -0.52, "O4": -0.78, "O5": -1.3}, "work_function_eV": {"the_layer_alone": 4.77, "with_it": 5.24}, "structure_Å": "W1 0.00 0.00 4.50; Cl2 1.50 -0.39 6.20; Cl3 -0.60 -2.27 4.59; O4 -1.48 0.71 4.95; O5 0.97 1.42 3.78; Si(l) -0.14 -0.86 2.03; Si(l) 1.95 1.81 2.44"}, "doubts": ["Some of these results are doubtful; see the notes after them."], "notes_on_the_results": {"doubts": ["WO2Cl2* moves distant atoms of the slab or the layer by up to 0.54 Å, so its energy may include a change of the face itself.", "On PET-MAD 13 of 112 starts of WO2Cl2* on the clean face broke up, so it may split as it lands. Its state is only the lowest that stayed whole."]}, "run_times": ["a search for a fragment's layers with the learned potential PET-MAD (113 atoms): 3,032 s on 16 vCPUs (AMD EPYC).", "anneals by molecular dynamics, and relaxations with a learned potential, and not DFT (102 atoms): 103 s on one shared H100.", "relaxations with a learned potential, and not DFT, 2 runs (102 to 107 atoms): 2 to 22 s each on one shared H100.", "rev-vdW-DF2 relaxation of a slab in our DFT code, 10 runs (102 to 107 atoms): 53 to 341 s each on 16 vCPUs (AMD EPYC, Intel Xeon).", "rev-vdW-DF2 single point on a slab in our DFT code, with a search for lower electronic states, 5 runs (102 to 107 atoms): 28 to 286 s each on 16 vCPUs (AMD EPYC).", "a search for a fragment's poses with the learned potential PET-MAD (107 atoms): 1,955 s on 16 vCPUs (AMD EPYC).", "r²SCAN+rVV10 single point on a slab in our DFT code, with a search for lower electronic states, 2 runs (102 to 107 atoms): 154 to 159 s each on 16 vCPUs (AMD EPYC).", "optB88-vdW single point on a slab in our DFT code, with a search for lower electronic states, 2 runs (102 to 107 atoms): 42 to 45 s each on 16 vCPUs (AMD EPYC).", "RPBE single point on a slab in our DFT code, with a search for lower electronic states, 2 runs (102 to 107 atoms): 40 to 51 s each on 16 vCPUs (AMD EPYC).", "rev-vdW-DF2 force constants of an adsorbate by finite differences in our DFT code (107 atoms): 353 s on 16 vCPUs (AMD EPYC)."]}